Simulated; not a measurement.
{"formula": "Sr2CoReO6", "space_group": "R-3", "property": "band gap", "method": {"name": "HSE06, without phonons or spin–orbit coupling", "program": "dft", "known_error": "In our tests on 44 magnetic insulators of 3d metals, HSE06 missed the measured gap, mostly an edge of absorption, by 0.7 eV on average, and was usually too wide."}, "notes": ["The least direct gap is taken within one spin.", "HSE06's band edges were sought on its k-mesh, at points where the ground state's bands lie at or near their edges, and where its own levels pointed to a narrower gap. So a place that symmetry doesn't fix is usually taken from those bands, and is only rough.", "HSE06 with spin–orbit coupling isn't set up here for magnets.", "Spin–orbit coupling, which is left out, may change this gap.", "An atomic sphere holds only a third to three quarters of a 4d or 5d ion's spin.", "Coordinates of k are in the reciprocal axes of the conventional cell.", "The remaining notes are on the crystal's structure and ground state.", "The magnetic orders were compared without spin–orbit coupling, which is strong on Re, and can change which is lowest.", "r²SCAN+U can choose the wrong magnetic order, or give one to a crystal that really has none.", "With a U, an order of the d orbitals can distort a crystal far more than it really does."], "caution": "Some of these results are doubtful; see the notes after them.", "structure": {"cell": {"a": 5.625, "c": 13.525}, "sites": [["Sr", "6c", 0, 0, 0.2504], ["Co", "3a", 0, 0, 0], ["Re", "3b", 0, 0, 0.5], ["O", "18f", 0.0135, 0.4615, 0.2465]], "relaxed_in": "r²SCAN+U (U = 2.3 eV on Co)", "starting_structure": "a measured one from the Crystallography Open Database"}, "values": {"band_gap_eV": 1.13, "gap_type": "indirect", "valence_top_at": "near k = (0.23, 0.49, 0.44)", "conduction_bottom_at": "zone-boundary point k = (0.5, 0, 0.5)", "least_direct_gap_eV": 1.27, "least_direct_gap_at": "near k = (0.17, 0.49, 0.37)", "band_gap_with_spin_orbit_eV": null, "sizes_of_the_largest_moments_within_atomic_spheres_μB": {"Co": 2.62, "Re": 0.42}}, "ground_state": {"method": "r²SCAN+U", "program": "dft", "energy_above_hull_meV_per_atom": 0, "band_gap_eV": 0.0, "band_gap_with_spin_orbit_eV": 0.0, "magnetic_order": "ferrimagnetic"}, "notes_on_the_results": {"notes": ["Both edges belong to the minority spin.", "HSE06 can hold up moments and open a false gap in a compound of a 4d or 5d metal that is really a metal, as many ruthenates and molybdates are.", "The structure was relaxed as a metal's, since r²SCAN+U leaves it no gap.", "The remaining notes are on the crystal's structure and ground state.", "The crystal's relaxation began in space group I4/m with 10 atoms in the primitive cell, and didn't keep that symmetry.", "The lowest calculated mixture of competing phases rests on the fitted energy of Co, with which that metal's compounds are usually off by 0.1 eV for each of its atoms, and seldom by over 0.3. Alloys and other metal-rich compounds of Co are left out in r²SCAN+U, and one of them might lower the mixture.", "The crystal comes out as a metal with its U, which suits insulators: a U favours moments, and an order of charges or orbitals that would open a gap can be missed.", "Spin–orbit coupling takes the ground state's density of states at the Fermi level from 0.11 to 0.15 per eV per atom."]}, "run_times": {"this_property": ["HSE06 single point with band energies, 2 runs (10 atoms, 5×5×5 k-mesh, bands at 14 k-points, spin-polarised): 51 to 62 s each on 16 vCPUs (AMD EPYC)."]}}